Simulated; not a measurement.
{"formula": "MoMnAl2", "space_group": "P4mm", "property": "orbital make-up of the electronic states", "method": {"name": "r²SCAN, with Löwdin's projections of the states", "program": "our DFT code", "known_error": "In our tests on 61 crystals, our DFT code and VASP agreed within 0.05 eV on a centre and 1 point on a share nine times in ten, but another choice of orbitals often changes a share by 10 to 60% of itself, and typically moves a centre by 0.1 eV, or by 0.3 for an early metal's d and 0.7 for a metal's p."}, "notes": ["Our DFT code projects the states on free atoms' orbitals, made orthogonal by Löwdin's method, and our own script averages over energy, so counts and shares are approximate.", "A shell's centre is the mean energy of the middle 80% of its filled states, over all its element's atoms, and its marks are the means around their 10% and 90% points. Its count includes its share of the bonds, so a formally empty shell has one too.", "Energies are from the Fermi level, and states are counted down to −12 eV, or −17 for Mo 4d and Al 3p. A shell may have gaps between its marks, so its centre is a mean and needn't be a level. Weight in a distant band can pull a mark far out, and the centre too.", "Densities of states are of both spins, and are converged to about 5%, except beside narrow peaks and in dips. Those at the Fermi level are averaged over about 0.1 eV, so beside a steep edge they take in its tail.", "The rest of the states lies in shells that aren't named, such as most elements' outer s, or in no orbital, as between the atoms. Most metals' empty p shells aren't projected on, so their neighbours' counts and shares take in part of that weight."], "caution": "The crystal's structure or ground state is in some doubt; see the notes after the results.", "values": {"filled_shells": {"Mo 4d": {"electrons_per_atom": 5.4, "centre_eV": -2.67, "lower_mark_eV": -5.0, "upper_mark_eV": -0.8}, "Mn 3d": {"electrons_per_atom": 6.0, "centre_eV": -1.94, "lower_mark_eV": -4.0, "upper_mark_eV": -0.8}, "Al 3p": {"electrons_per_atom": 2.2, "centre_eV": -4.04, "lower_mark_eV": -8.1, "upper_mark_eV": -1.1}}, "states_at_the_fermi_level_per_eV_per_atom": 0.31, "mean_states_per_eV_per_atom_in_ranges_from_the_fermi_level": {"−1.5 to 0 eV": 0.75, "−0.3 to 0 eV": 0.37, "0 to 0.3 eV": 0.29, "0 to 1.5 eV": 0.65}, "shares_at_the_fermi_level_percent": {"Mn 3d": 41, "Mo 4d": 39, "Al 3p": 11, "the rest": 9}, "states_at_the_fermi_level_per_eV_per_atom_of_its_element": {"Mo 4d": 0.48, "Mn 3d": 0.51, "Al 3p": 0.068}}, "structure": {"cell": {"a": 3.017, "c": 5.973}, "sites": [["Mo", "1a", 0, 0, 0], ["Mn", "1b", 0.5, 0.5, 0.2371], ["Al", "1a", 0, 0, 0.4595], ["Al", "1b", 0.5, 0.5, 0.7349]], "relaxed_in": "r²SCAN", "starting_structure": "a calculated one from the Alexandria database"}, "ground_state": {"method": "r²SCAN", "program": "our DFT code", "energy_above_hull_meV_per_atom": 182, "magnetic_order": "antiferromagnetic", "kind_of_order_is_decided_in_this_method": false}, "notes_on_the_results": {"notes": ["Within 1.5 eV of the Fermi level the density of states, per eV and atom and averaged over about 0.1 eV, is highest (1.52) at the lower end of that range. Within 1.5 eV of the Fermi level it is lowest (0.20) at +0.70 eV.", "The remaining notes are on the crystal's structure and ground state.", "The magnetic order is undecided, since the lowest states are too close to rank with confidence. DFT often gives a metal weak moments that the real one lacks, so this one's may not be real."]}, "run_times": {"this_property": ["Our DFT code, r²SCAN single point with density of states, 2 runs (8 atoms, 2,816-point k-mesh for the density of states, spin-polarised): 26 s (384 k-points) and 56 s (1,521 k-points) on 16 vCPUs (Intel Xeon)."]}}